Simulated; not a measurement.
{"material": "I4₁/amd YSi₂(103) on Pm-3m LuPd(100)", "family": "joints between two conductors", "design": {"substrate": "LuPd", "film": "YSi2", "fit": 1}, "method": "One abrupt interface between two stoichiometric slabs in vacuum, at 0 K, with the film strained to the substrate. Indices are on the axes of each space group's standard setting. Each crystal was relaxed beforehand in r²SCAN+rVV10 in VASP. The learned potential PET-MAD ranked its faces and endings, and with D3 chose the arrangement, and but for magnetic metals and some other magnets set the film's thinning and inner displacements and each slab's far face, which DFT holds as they are. r²SCAN+rVV10 in our DFT code (PAW, 480 eV, dipole correction) relaxed up to 6 Å on each side of the interface, and the same atoms of each slab alone, for up to three pairs of endings. The values are those of the pair with the highest work of separation less the cost of its two cuts, which is the potential's less what the bare slabs gain in DFT.", "check_against_measurements": {"summary": "The works were compared with published values for 30 pairs. The 6 pairs of solid elements, whose values rest on estimated surface energies, were 0.27 J/m² off (root mean square), but the 24 of a metal on a carbide, nitride or boride, mostly measured as liquid drops and then raised by 28% (the median by which the solid metals' calculated surface energies exceed their liquids' measured surface tensions), were 1.3 J/m² too high on average, and their differences hardly beat predicting none (1.15 against 1.26 J/m²). The work functions of 41 faces, nearly all of elements, were 0.31 eV off, and 0.11 eV too low on average. Works between other compounds, and the distance, are unchecked. About a fifth of the library was added after this comparison: most of its magnets, ordered alloys and semimetals, every crystal of over 24 atoms, and those with Pr, Nd or a noble gas.", "properties": {"work of separation": {"bar": "missed, with an error in a change of 1.18 J/m², against a bar of 0.45 and 1.44 for predicting no change", "least_change_taken_as_resolved": "1.45 J/m²"}, "contact potential": {"bar": "missed, with an error in a change of 0.41 eV, against a bar of 0.30 and 0.82 for predicting no change", "least_change_taken_as_resolved": "0.45 eV"}}}, "known_limit": "Where our DFT code holds a lanthanide's 4f shell in the core, it uses pslibrary's PAW files with an added f projector. That projector was set by agreement with VASP, so a repeat in VASP isn't wholly independent.", "warnings": ["The 4f electrons of Lu are held in the core, as for a trivalent atom, by pslibrary's PAW files with an added f projector that was set by agreement with VASP.", "Nothing tests how far the two crystals would react in time, or whether this interface could be grown. Other faces, endings or oxygen contents can give very different values."], "caution": "Some of these results are doubtful; see the notes after them.", "substrate": {"formula": "LuPd", "space_group": "Pm-3m", "lattice_lengths_A": [3.395, 3.395, 3.395], "face": "(100)", "cells_in_the_ending": 1, "outer_planes_before_relaxing": "Pd, Lu at 1.7 Å", "on_the_relaxed_bare_face": "each element's outermost atom lies at a depth of 0.0 Å for Pd and 1.3 Å for Lu", "bare_work_function_eV": 4.54}, "film": {"formula": "YSi2", "space_group": "I4_1/amd", "lattice_lengths_A": [3.953, 3.953, 14.593], "face": "(103)", "cells_in_the_ending": 1, "outer_planes_before_relaxing": "Si, YSi at 0.8 Å, YSi at 1.6 Å, Si at 2.3 Å", "on_the_relaxed_bare_face": "each element's outermost atom lies at a depth of 0.0 Å for Si and 0.9 Å for Y", "note": "The lattice lengths are the unstrained crystal's, and the bare levels the strained film's.", "bare_work_function_eV": 4.41}, "fit": "3 cells of YSi₂(103) on 10 of LuPd(100), with [3-1-1] along [01-1], in 115.3 Å² and 152 atoms; the film is strained by +3.5% and +0.0% in the plane and −1.6% along its normal", "values": {"work_of_separation_J_per_m2": 2.66, "shortest_distance_across_A": 2.31, "contact_potential_eV": -0.14}, "standard_errors": {}, "definitions": {"work_of_separation_J_per_m2": "The energy to part the interface into two relaxed slabs, with the film still strained.", "shortest_distance_across_A": "The shortest distance between an atom of the substrate and one of the film.", "contact_potential_eV": "The film's work function less the substrate's, on the bare faces that join."}, "search": ["the learned potential PET-MAD, with D3's dispersion, relaxed 32 placings of 2 pairs of endings, and has a work of separation of 2.78 J/m² for this one", "LuPd ends, before relaxing and in one cell of its face, in Pd, Lu at 1.7 Å", "YSi₂ ends, before relaxing and in one cell of its face, in Si, YSi at 0.8 Å, YSi at 1.6 Å, Si at 2.3 Å"], "other_endings": ["in the same DFT with LuPd ending in Lu, Pd at 1.7 Å, which ranks 0.11 J/m² behind: contact potential +0.72 eV and work of separation 2.56 J/m², with a bare work function of 3.69 eV for LuPd and Si–Pd nearest across (its joined cell's furthest atom, of Si, moved 1.67 Å; less sure, for a rearranged joined cell and the start of a reaction or of mixing)"], "bonding": "shortest distance across 2.31 Å (Si–Pd, the film's atom first); contacts within 1.17 times their covalent radii and 0.7 Å of both atoms' shortest: Si–Pd 17.3 per nm² at 2.31–2.74 Å, Y–Pd 5.2 per nm² at 2.82–3.15 Å, Si–Lu 3.5 per nm² at 2.99–3.04 Å", "structure": {"cell_A": [[-6.791, 6.791, 0.0], [-10.186, -6.791, 0.0], [0.0, 0.0, 38.4]], "symbols": "Lu Pd Lu Pd Lu Pd Lu Pd Lu Pd Lu Pd Lu Pd Lu Pd Lu Pd Lu Pd Lu Pd Lu Pd Lu Pd Lu Pd Lu Pd Lu Pd Lu Pd Lu Pd Lu Pd Lu Pd Lu Pd Lu Pd Lu Pd Lu Pd Lu Pd Lu Pd Lu Pd Lu Pd Lu Pd Lu Pd Lu Pd Lu Pd Lu Pd Lu Pd Lu Pd Lu Pd Lu Pd Lu Pd Lu Pd Lu Pd Si Si Y Y Si Si Si Si Y Y Si Si Si Si Y Y Si Si Si Si Y Y Si Si Si Si Y Y Si Si Si Si Y Y Si Si Si Si Y Y Si Si Si Si Y Y Si Si Si Si Y Y Si Si Si Si Y Y Si Si Si Si Y Y Si Si Si Si Y Y Si Si", "substrate_atoms": 80, "positions_from_the_learned_potential_A": [[-13.58, -0.0, 7.18], [-11.88, 1.7, 8.73], [-13.58, 0.0, 10.52], [-11.88, 1.7, 12.2], [-13.58, -0.0, 13.89], [-11.85, 1.64, 15.62], [-13.59, 0.1, 17.48], [-12.14, 2.15, 19.06], [-10.18, -3.4, 7.18], [-8.49, -1.7, 8.73], [-10.18, -3.39, 10.52], [-8.49, -1.7, 12.2], [-10.19, -3.4, 13.89], [-8.59, -1.61, 15.58], [-10.26, -3.35, 17.44], [-8.21, -1.55, 18.58], [-10.18, -0.0, 7.18], [-8.49, 1.7, 8.73], [-10.18, 0.0, 10.52], [-8.49, 1.7, 12.2], [-10.19, -0.0, 13.89], [-8.55, 1.7, 15.64], [-10.34, -0.05, 17.45], [-8.55, 1.3, 19.04], [-10.18, 3.39, 7.18], [-8.49, 5.09, 8.73], [-10.18, 3.4, 10.52], [-8.49, 5.09, 12.2], [-10.19, 3.4, 13.89], [-8.4, 5.0, 15.67], [-10.16, 3.28, 17.4], [-8.76, 5.15, 18.9], [-6.79, -3.4, 7.18], [-5.09, -1.7, 8.73], [-6.79, -3.39, 10.52], [-5.09, -1.7, 12.2], [-6.79, -3.4, 13.89], [-5.04, -1.74, 15.5], [-6.76, -3.29, 16.99], [-5.05, -1.67, 18.75], [-6.79, -0.0, 7.18], [-5.09, 1.7, 8.73], [-6.79, 0.0, 10.52], [-5.09, 1.7, 12.2], [-6.79, -0.0, 13.89], [-5.12, 1.81, 15.58], [-6.74, 0.12, 17.16], [-4.85, 1.68, 18.78], [-6.79, 3.39, 7.18], [-15.28, -1.7, 8.73], [-6.79, 3.4, 10.52], [-5.09, 5.09, 12.2], [-6.79, 3.4, 13.89], [-5.12, 5.09, 15.69], [-6.87, 3.34, 17.48], [-4.92, 4.85, 18.71], [-3.39, -0.0, 7.18], [-11.88, -5.1, 8.73], [-3.39, 0.0, 10.52], [-11.88, -5.09, 12.2], [-3.4, -0.0, 13.89], [-11.74, -5.15, 15.64], [-3.4, -0.08, 17.0], [-1.96, 1.38, 18.73], [-13.58, -3.4, 7.18], [-11.88, -1.7, 8.73], [-13.58, -3.39, 10.52], [-11.88, -1.7, 12.2], [-3.4, 3.4, 13.89], [-11.87, -1.61, 15.58], [-13.46, -3.41, 17.16], [-12.13, -1.68, 19.14], [-16.97, -0.0, 7.18], [-8.49, -5.1, 8.73], [-16.97, 0.0, 10.52], [-8.49, -5.09, 12.2], [0.0, 0.0, 13.89], [-8.55, -5.13, 15.69], [-16.87, -0.03, 17.54], [-8.21, -4.57, 18.87], [-1.18, -0.24, 31.22], [-3.38, 3.27, 30.64], [-8.55, 3.72, 30.37], [-3.88, 0.19, 29.8], [-5.6, 2.93, 29.86], [-0.98, -0.51, 28.96], [-6.54, 4.36, 28.23], [-1.93, 0.99, 27.46], [-3.62, 3.62, 27.49], [-9.22, 4.76, 26.7], [-4.13, 0.61, 26.76], [-6.3, 4.02, 25.97], [-5.09, 2.13, 25.27], [-7.3, 5.53, 24.44], [-2.22, 1.42, 24.5], [-7.85, 2.59, 23.64], [-2.72, -1.53, 23.71], [-5.04, 1.97, 22.89], [-3.72, 0.04, 22.26], [-5.79, 3.22, 20.56], [-7.54, 6.06, 21.47], [-2.94, 2.69, 21.0], [-8.15, 3.27, 20.39], [-3.54, -0.14, 19.94], [-4.57, -2.5, 31.22], [-6.78, 1.01, 30.64], [-11.95, 1.46, 30.37], [-7.27, -2.07, 29.8], [-8.99, 0.66, 29.86], [-4.38, -2.77, 28.96], [-9.93, 2.1, 28.23], [-5.33, -1.28, 27.46], [-7.02, 1.35, 27.49], [-12.62, 2.5, 26.7], [-7.52, -1.65, 26.76], [-9.7, 1.76, 25.97], [-8.49, -0.13, 25.27], [-10.66, 3.35, 24.49], [-5.6, -0.81, 24.48], [-11.17, 0.32, 23.7], [-6.03, -3.91, 23.74], [-8.28, -0.47, 22.98], [-7.01, -2.4, 22.26], [-9.24, 1.06, 21.42], [-10.87, 3.76, 21.46], [-6.39, 0.19, 20.86], [-11.33, 0.46, 20.42], [-6.77, -2.87, 19.99], [-7.97, -4.77, 31.22], [-10.17, -1.26, 30.64], [-15.34, -0.81, 30.37], [-10.67, -4.33, 29.8], [-12.39, -1.6, 29.86], [-7.77, -5.04, 28.96], [-13.33, -0.17, 28.23], [-8.72, -3.54, 27.46], [-10.41, -0.91, 27.49], [-16.01, 0.24, 26.7], [-10.92, -3.92, 26.76], [-13.09, -0.5, 25.97], [-11.88, -2.39, 25.27], [-14.08, 1.04, 24.51], [-8.95, -3.14, 24.51], [-14.57, -2.0, 23.83], [-9.5, -6.13, 23.82], [-11.6, -2.69, 23.03], [-10.42, -4.64, 22.29], [-12.64, -1.21, 21.55], [-14.28, 1.37, 21.57], [-9.67, -2.07, 20.91], [-14.91, -1.42, 20.97], [-10.22, -4.95, 20.02]], "relaxed_positions_A": [[-13.58, -0.0, 7.18], [-11.88, 1.7, 8.73], [-13.58, 0.0, 10.52], [-11.88, 1.7, 12.2], [-13.58, 0.0, 13.89], [-11.84, 1.68, 15.57], [-13.57, 0.16, 17.39], [-12.1, 2.18, 19.1], [-10.18, -3.4, 7.18], [-8.49, -1.7, 8.73], [-10.18, -3.39, 10.52], [-8.49, -1.7, 12.2], [-10.19, -3.4, 13.89], [-8.6, -1.65, 15.58], [-10.28, -3.36, 17.46], [-8.24, -1.58, 18.56], [-10.18, -0.0, 7.18], [-8.49, 1.7, 8.73], [-10.18, 0.0, 10.52], [-8.49, 1.7, 12.2], [-10.19, 0.0, 13.89], [-8.55, 1.71, 15.6], [-10.33, -0.07, 17.34], [-8.83, 1.23, 19.19], [-10.18, 3.39, 7.18], [-8.49, 5.09, 8.73], [-10.18, 3.4, 10.52], [-8.49, 5.09, 12.2], [-10.19, 3.4, 13.89], [-8.38, 4.99, 15.65], [-10.17, 3.28, 17.39], [-8.75, 5.09, 18.89], [-6.79, -3.4, 7.18], [-5.09, -1.7, 8.73], [-6.79, -3.39, 10.52], [-5.09, -1.7, 12.2], [-6.79, -3.4, 13.89], [-5.07, -1.71, 15.49], [-6.75, -3.29, 17.01], [-5.07, -1.62, 18.74], [-6.79, -0.0, 7.18], [-5.09, 1.7, 8.73], [-6.79, 0.0, 10.52], [-5.09, 1.7, 12.2], [-6.79, 0.0, 13.89], [-5.12, 1.77, 15.58], [-6.81, 0.13, 17.2], [-4.81, 1.48, 18.75], [-6.79, 3.39, 7.18], [-15.28, -1.7, 8.73], [-6.79, 3.4, 10.52], [-5.09, 5.09, 12.2], [-6.79, 3.4, 13.89], [-5.12, 5.1, 15.67], [-6.84, 3.35, 17.46], [-4.97, 5.09, 18.65], [-3.39, -0.0, 7.18], [-11.88, -5.1, 8.73], [-3.39, 0.0, 10.52], [-11.88, -5.09, 12.2], [-3.4, 0.0, 13.89], [-11.8, -5.09, 15.62], [-3.38, -0.11, 16.98], [-1.94, 1.35, 18.72], [-13.58, -3.4, 7.18], [-11.88, -1.7, 8.73], [-13.58, -3.39, 10.52], [-11.88, -1.7, 12.2], [-3.4, 3.4, 13.89], [-11.93, -1.68, 15.61], [-13.57, -3.4, 17.25], [-12.17, -1.59, 19.09], [-16.97, -0.0, 7.18], [-8.49, -5.1, 8.73], [-16.97, 0.0, 10.52], [-8.49, -5.09, 12.2], [0.0, 0.0, 13.89], [-8.56, -5.07, 15.65], [-16.93, -0.0, 17.44], [-8.19, -4.56, 18.86], [-1.12, -0.26, 31.26], [-3.32, 3.25, 30.68], [-8.49, 3.7, 30.41], [-3.82, 0.18, 29.84], [-5.54, 2.91, 29.9], [-0.92, -0.53, 29.0], [-6.48, 4.34, 28.27], [-1.87, 0.97, 27.49], [-3.56, 3.6, 27.52], [-9.16, 4.75, 26.74], [-4.07, 0.59, 26.8], [-6.24, 4.01, 26.0], [-5.03, 2.12, 25.31], [-7.24, 5.51, 24.46], [-2.14, 1.41, 24.55], [-7.78, 2.55, 23.78], [-2.65, -1.57, 23.73], [-4.97, 1.96, 22.95], [-3.67, 0.01, 22.3], [-5.69, 3.18, 20.21], [-7.48, 6.02, 21.5], [-2.88, 2.66, 21.04], [-8.04, 3.21, 20.37], [-3.49, -0.2, 19.98], [-4.51, -2.52, 31.26], [-6.72, 0.99, 30.68], [-11.88, 1.44, 30.41], [-7.21, -2.09, 29.84], [-8.93, 0.65, 29.9], [-4.32, -2.79, 29.0], [-9.87, 2.08, 28.27], [-5.27, -1.29, 27.49], [-6.96, 1.34, 27.52], [-12.56, 2.48, 26.74], [-7.46, -1.67, 26.8], [-9.64, 1.74, 26.0], [-8.42, -0.15, 25.31], [-10.62, 3.35, 24.51], [-5.55, -0.82, 24.53], [-11.13, 0.29, 23.77], [-6.0, -3.91, 23.76], [-8.25, -0.49, 23.0], [-6.98, -2.4, 22.27], [-9.22, 1.12, 21.57], [-10.83, 3.76, 21.51], [-6.39, 0.26, 20.89], [-11.2, 0.45, 20.34], [-6.75, -2.85, 19.99], [-7.91, -4.78, 31.26], [-10.11, -1.27, 30.68], [-15.28, -0.82, 30.41], [-10.61, -4.35, 29.84], [-12.33, -1.62, 29.9], [-7.71, -5.05, 29.0], [-13.27, -0.18, 28.27], [-8.66, -3.56, 27.49], [-10.35, -0.92, 27.52], [-15.95, 0.22, 26.74], [-10.86, -3.93, 26.8], [-13.03, -0.52, 26.0], [-11.82, -2.41, 25.31], [-14.03, 1.04, 24.53], [-8.92, -3.15, 24.55], [-14.5, -1.98, 23.87], [-9.43, -6.16, 23.82], [-11.57, -2.71, 23.06], [-10.38, -4.65, 22.3], [-12.55, -1.19, 21.53], [-14.25, 1.35, 21.58], [-9.66, -2.06, 20.94], [-14.8, -1.59, 20.98], [-10.19, -4.99, 20.02]], "largest_force_eV_per_A": 0.05}, "notes_on_the_results": {"warnings": ["The joined cell has rearranged, moving an atom of Si in YSi₂ by 1.3 Å, and another search could end elsewhere."]}, "run_times": ["structure search with the learned potential PET-MAD and D3 (152 atoms): 343 s on 16 vCPUs (AMD EPYC).", "r²SCAN+rVV10 relaxation of a slab in our DFT code, 4 runs (80 to 152 atoms): 344 to 3,156 s each on 16 vCPUs (AMD EPYC, Intel Xeon).", "r²SCAN+rVV10 single point of a slab in our DFT code, 2 runs (152 atoms): 575 to 605 s each on 60 vCPUs (Intel Xeon).", "r²SCAN+rVV10 single point of a slab in our DFT code, 2 runs (80 atoms): 585 to 732 s each on 16 vCPUs (AMD EPYC).", "r²SCAN+rVV10 relaxation of a slab in our DFT code (72 atoms): 48 s on 16 vCPUs (AMD EPYC).", "r²SCAN+rVV10 single point of a slab in our DFT code (72 atoms): 42 s on 16 vCPUs (AMD EPYC).", "a step, with no result as it stopped with an error, 4 runs: 4 to 5 s each on 16 vCPUs (AMD EPYC)."]}